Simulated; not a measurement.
{"formula": "HfGeSe4", "space_group": "Cmc2_1", "property": "spin–orbit splittings at the band edges", "method": {"name": "r²SCAN with spin–orbit coupling", "program": "dft", "known_error": "In our tests on 11 semiconductors with no atom heavier than tellurium, r²SCAN's split-off energies were typically 5% under the measured ones (in Carrier and Wei, arXiv:cond-mat/0403409), while its gaps are usually too narrow, and its spin splittings have had only one test against measurement (Sakano et al., arXiv:1205.3005)."}, "notes": ["The bands, and so the gap, were made self-consistent with spin–orbit coupling, with no atom moved.", "Coordinates of k are in the reciprocal axes of the conventional cell."], "caution": "The crystal's structure or ground state is in some doubt; see the notes after the results.", "values": {"r²SCAN_gap_without_the_coupling_eV": 0.82, "r²SCAN_gap_with_the_coupling_eV": 0.8, "valence_top_at": "near k = (0, 0.96, 0)", "conduction_bottom_at": "near k = (0, 0.96, 0)", "valence_spin_splitting_meV": 0, "valence_spin_splitting_coefficient_α_eV_Å": 0.07, "conduction_spin_splitting_meV": 6, "conduction_spin_splitting_coefficient_α_eV_Å": 0.17}, "structure": {"cell": {"a": 3.718, "b": 15.115, "c": 10.38}, "sites": [["Hf", "4a", 0, 0.1521, 0], ["Ge", "4a", 0, 0.2776, 0.2006], ["Se", "4a", 0, 0.1173, 0.7328], ["Se", "4a", 0, 0.2261, 0.4256], ["Se", "4a", 0, 0.4032, 0.6777], ["Se", "4a", 0, 0.4791, 0.4787]], "relaxed_in": "r²SCAN+rVV10", "starting_structure": "a calculated one from the Alexandria database"}, "ground_state": {"method": "r²SCAN+rVV10", "program": "dft", "energy_above_hull_meV_per_atom": 47, "magnetic_order": "none"}, "notes_on_the_results": {"notes": ["Without the coupling, neither edge is a threefold level that lies clear of the other bands, so no split-off energy is given.", "Spins at the valence edge: the band's two branches lie within 1 meV of each other. Near the zone-boundary point k = (0, 1, 0) they part by 2αk, with a linear coefficient α of 0.07 eV Å along [0 1 0], 0.06 along [1 0 0], and next to nothing at right angles to both. The spins circle round the point at right angles to k, in Rashba's pattern. Their component along any one axis makes up at most 63% of their squared length, with each direction of k weighted by its splitting squared. Rashba's pattern makes up 98% of the spins' squared length, with the same weights.", "Spins at the conduction edge: the band's two branches lie 5.8 meV apart. The edge lies 0.017 Å⁻¹ from the zone-boundary point k = (0, 1, 0), where time reversal makes them meet, and 1.0 meV lower than the band there. Near that point they part by 2αk, with a linear coefficient α of 0.17 eV Å along [0 1 0], 0.09 along [1 0 0], and next to nothing at right angles to both. The spins circle round the point at right angles to k, in Rashba's pattern. Their component along any one axis makes up at most 80% of their squared length, with each direction of k weighted by its splitting squared. Rashba's pattern makes up 90% of the spins' squared length, with the same weights.", "The remaining notes are on the crystal's structure and ground state.", "At its size, the gap in r²SCAN+rVV10 is typically 20 to 40% too narrow, by our tests, and can be under half the real one."]}, "run_times": {"this_property": ["r²SCAN single point, 2 runs (12 atoms): 13 s (48 k-points) and 33 s (144 k-points) on 4 vCPUs (AMD EPYC).", "r²SCAN single point with band energies (12 atoms, 80 k-points, bands at 99 k-points): 19 s on 16 vCPUs (AMD EPYC).", "r²SCAN single point with band energies (12 atoms, 80 k-points, bands at 8 k-points): 23 s on 4 vCPUs (AMD EPYC).", "r²SCAN+SOC single point with band energies (12 atoms, 81 k-points, with a search for the band edges over many further k-points): 75 s on 16 vCPUs (AMD EPYC).", "Together these used 30 vCPU-minutes."]}}